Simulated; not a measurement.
{"formula": "CoPt", "space_group": "Cmcm", "property": "plasma frequency and Fermi velocity", "method": {"name": "r²SCAN", "program": "The DFT code and BoltzTraP2 26.3.1", "known_error": "In our tests on 28 metals, its plasma frequencies missed the measured ones by 13% in the median and were mostly too high, most of all in the magnets Fe and FeSn, at 1.7 and 2.6 times the measured."}, "notes": ["BoltzTraP2 interpolated the bands from 622 irreducible k-points. The sums over the Fermi surface are at 300 K, without spin–orbit coupling. The plasma frequency is Drude's, unscreened. All electrons are taken to have one mean free path λ, which isn't calculated. Correlations that make electrons heavier are left out.", "These are the figures of the magnetic order that is given, and can change much with that order.", "The remaining notes are on the crystal's structure and ground state.", "r²SCAN puts the magnetic metals Cr, Fe and Co too low in energy beside many of their compounds, so one that has been made can seem unstable, most of all where that element is among its competing phases.", "r²SCAN can give a metal moments that are too large, or that the real one lacks, and can choose the wrong order."], "caution": "The crystal's structure or ground state is in some doubt; see the notes after the results.", "structure": {"cell": {"a": 2.682, "b": 9.805, "c": 4.053}, "sites": [["Co", "4c", 0, 0.0648, 0.25], ["Pt", "4c", 0, 0.3307, 0.25]], "relaxed_in": "r²SCAN", "starting_structure": "a calculated one from the Alexandria database"}, "values": {"plasma_frequency_eV": 5.98, "rms_fermi_velocity_1e5_m_per_s": 5.57, "resistivity_times_mean_free_path_1e-16_ohm_m2": 9.63, "lowest_plasma_frequency_eV": 5.04, "highest_plasma_frequency_eV": 6.87, "resistivity_times_mean_free_path_along_best_axis_1e-16_ohm_m2": 7.36, "resistivity_times_mean_free_path_along_worst_axis_1e-16_ohm_m2": 13.3, "spin_polarisation_of_current_percent": 55}, "ground_state": {"method": "r²SCAN", "program": "dft", "energy_above_hull_meV_per_atom": 24, "magnetic_order": "ferromagnetic"}, "notes_on_the_results": {"notes": ["The plasma frequency is 6.87 eV along a, 5.90 along c and 5.04 along b, with a root mean square of 5.98.", "The resistivity times λ is 7.36 × 10⁻¹⁶ Ω m² along a, 9.96 along c and 13.3 along b, with a harmonic mean of 9.63.", "The mean plasma frequency is 5.27 eV for the majority spin and 2.84 eV for the minority spin, which add in squares. In these sums the two spins have 0.13 and 0.46 states per eV and atom, with root-mean-square velocities of 10.5 and 2.99 × 10⁵ m/s. With one relaxation time, the current's spin polarisation is 55%, in favour of the majority spin.", "The remaining notes are on the crystal's structure and ground state.", "Another structure of this formula, a measured one (COD 1525472) in space group P4/mmm, lies 22 meV per atom below the crystal."]}, "run_times": {"this_property": ["r²SCAN single point with band energies, 3 runs (4 atoms, 3,888 k-points, spin-polarised): from 18 s (bands at 235 k-points) to 20 s (bands at 622 k-points) on 16 vCPUs (AMD EPYC), summing to 56 s.", "BoltzTraP2, band interpolation and Boltzmann transport, 2 runs (4 atoms, 11 bands): 24 s (235 irreducible k-points) and 24 s (622 irreducible k-points) on 4 vCPUs (AMD EPYC).", "Together these used 18 vCPU-minutes."]}}